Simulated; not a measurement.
{"formula": "ZnIn2Te2Se2", "space_group": "P1", "property": "large polarons", "method": {"name": "r²SCAN+rVV10, by Fröhlich's model and Feynman's solution of it, from the band masses, the Born charges and the vibrations at Γ, with the response to a field in r²SCAN", "program": "dft", "known_error": "In our tests on six simple semiconductors and halides, the electrons' coupling lay within 20% of the value that follows from measurements in five (listed by Devreese, arXiv:cond-mat/0004497) and was half of it in CuCl (whose measured phonon we took from memory), and holes, edges of d or f bands and compounds of Pb, Bi or Po weren't tested."}, "notes": ["Spin–orbit coupling is left out. Where an edge is made of the levels of In or Te or Se, other than s levels, it can change that carrier's mass severalfold, and the other values change with the mass.", "Masses are in electron masses, at the polar phonons' energy from each band edge, and α is the Fröhlich coupling. The model leaves out short-range forces, which can trap a carrier whatever its α.", "The remaining notes are on the crystal's structure and ground state.", "The gap in r²SCAN+rVV10 is typically 20 to 30% too narrow, by our tests.", "With spin–orbit coupling a gap in r²SCAN+rVV10 is usually too narrow, so it needn't be nearer the real one than the gap without."], "caution": "Some of these results are doubtful; see the notes after them.", "values": {"electron_frohlich_coupling": 0.332, "electron_polaron_binding_meV": 7.6, "electron_polaron_mass_m_e": 0.14, "hole_frohlich_coupling": 0.645, "hole_polaron_binding_meV": 15, "hole_polaron_mass_m_e": 0.38, "mean_longitudinal_polar_phonon_meV": 23}, "structure": {"cell": {"a": 5.873, "b": 5.975, "c": 7.273, "alpha": 113.28, "beta": 113.78, "gamma": 89.95}, "sites": [["Zn", "1a", 0, 0, 0], ["In", "1a", 0.5018, 0.4708, 0.0062], ["In", "1a", 0.7307, 0.2332, 0.5034], ["Te", "1a", 0.1323, 0.6365, 0.7302], ["Te", "1a", 0.9264, 0.8531, 0.2739], ["Se", "1a", 0.344, 0.367, 0.2568], ["Se", "1a", 0.6118, 0.0805, 0.7504]], "relaxed_in": "r²SCAN+rVV10", "starting_structure": "a calculated one from the Open Quantum Materials Database"}, "ground_state": {"method": "r²SCAN+rVV10", "program": "dft", "energy_above_hull_meV_per_atom": 10, "magnetic_order": "none"}, "notes_on_the_results": {"notes": ["ε∞ is 7.89 and ε₀ is 11.1, and 1/ε∞ − 1/ε₀, as a mean over directions, is 0.0367. The longitudinal polar modes that screen most lie between 12 and 28 meV.", "Electrons, at Γ: the conductivity mass is 0.13, and α uses ⟨√m⟩² = 0.13. Summed over the polar modes, α is 0.33, and with a mean phonon of 23 meV the length √(ħ/2mω) is 35.4 Å. The polaron is bound by 7.6 meV, and its mass is 0.14.", "Holes, at Γ: the conductivity mass is 0.32, and α uses ⟨√m⟩² = 0.48. Summed over the polar modes, α is 0.65, and with a mean phonon of 23 meV the length √(ħ/2mω) is 18.8 Å. The polaron is bound by 14.8 meV, and its mass is 0.38. With the band's anisotropy, the coupling adds to the polaron's mass, to first order, as α = 1.02 would in a round band. By direction and band, the masses run from about 0.098 to 3.7 or more, so one mass stands for them only roughly.", "Each band within 0.12 eV of an edge is calculated out to 0.4 Å⁻¹ from it, and interpolated smoothly between the calculated directions. The conductivity mass is from the carriers' mean squared speed in those bands, by Boltzmann's weights. Their kT is set to two fifths of the phonons' energy, so that a parabolic band's current would be carried at that energy.", "For the coupling and the range of masses, a band is taken as a parabola in each direction, which understates α and the polaron's mass where it flattens further out. Where it doesn't reach the phonons' energy, the parabola is fitted where it comes nearest to that, and is rough. In the coupling, a split-off band counts by its Boltzmann factor at 300 K, or is left out if it's over 0.04 eV away and flat in some direction. A polaron's mass is the conductivity mass times the factor that Feynman's whole solution gives for the ellipsoid that best fits its band.", "With so narrow a calculated gap, ε∞ and a light band's mass can be far off, and the polarons' values with them."]}, "run_times": {"this_property": ["r²SCAN+rVV10 finite-difference Γ-point phonons with their ground state (7 atoms, 150 k-points): 5.6 min on 16 vCPUs (AMD EPYC).", "r²SCAN DFPT permittivity and Born charges with their ground state (7 atoms, 150 k-points, 567-point k-mesh for the density and further k-points of its own for the field's response): 3.6 min on 16 vCPUs (AMD EPYC).", "r²SCAN+rVV10 single point with band energies (7 atoms, 48 k-points, bands at 189 k-points): 12 s on 16 vCPUs (AMD EPYC).", "Together these used 2.5 vCPU-hours."]}}